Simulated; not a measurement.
{"molecule": "SiF2(OiPr)", "what": "The cross section and rate for the ionisation of difluoro(isopropoxo)silicon by electrons, with its polarisability, in the gas", "formula": "C3H7F2OSi", "ligands": {"OiPr": "isopropoxo"}, "about": "Each species is calculated as one molecule in vacuum, in its lowest form found. Molecules are chosen to fill series, and some have never been made.", "series": ["The ions of Si(OiPr)X2, in the gas", "The ions of SiF2X, in the gas"], "method": {"structure": "The lowest form found of the neutral, a doublet, from starts that the learned potential OrbMol-v2 proposed. It was relaxed in ωB97X-D3(BJ), in PySCF.", "cross_section": "The binary-encounter-Bethe (BEB) model of Kim and Rudd (Phys. Rev. A 50, 3954), a formula with no fitted constant, on the binding and kinetic energies of Hartree–Fock orbitals from PySCF 2.15.1. Those are in def2-TZVP. The level with the largest share (96%) of the orbital that ωB97X-D3(BJ)'s ion lacks is moved to ωB97M-V's vertical ionisation energy, as is any that lies above that, and the others keep Hartree–Fock's energies, which are often too deep. The rates depend strongly on those levels, so they're rougher than the peak. It's the total over all the ions that a collision gives, but leaves out excitation followed by autoionisation. Orbitals of like energies are listed together. Atoms beyond Ne have that basis uncontracted, and SBKJC core potentials, after Huo and Kim (Chem. Phys. Lett. 319, 576). Ionisation from those cores is left out.", "on_G₀W₀'s_levels": "The same sum, on ωB97X-D3(BJ)'s orbitals in that basis, with their binding energies from PySCF's G₀W₀ (density-fitted, by analytic continuation), and with no level moved. Each estimates a band of the photoelectron spectrum, without spin–orbit coupling, though beyond about 20 eV a real band often breaks up into satellites. Levels that DFT puts deeper than 40 eV only keep DFT's energies, and are marked so. A level's make-up is Löwdin's, in the free atoms' orbitals. Each spin has levels of its own, which only roughly stand for the ion's multiplets.", "dipole_and_polarisability": "ωB97M-V without its VV10 term, in PySCF, with all electrons in x2c-TZVPPall and diffuse functions. The polarisability is the electronic part alone, from the dipole in small static fields."}, "checks_against_measurements": ["On 13 measured peak cross sections of main-group molecules (etchants, CO2 and halides of Si, Ga, Ge and Sn), BEB on Hartree–Fock's levels is off by a mean of 1.54 Å² (20.6%), and it misses the limits that were set beforehand (20% in values, 50% in their differences, and 85% of those with the right sign). Its mean signed error is -9.8%, and its largest is 3.71 Å². Its differences between related molecules are 38% off, and 10 of the 11 that are clearly not zero have the right sign. On those 13, BEB on G₀W₀'s levels is off by 22.7%, and misses the limits too. On 7 more (alcohols, oxides of nitrogen and C2H2), which are too few to judge, the two are off by 12.5% and 20.6%, or 16.1% and 19.5% with a rough value for SiMe4.", "The rates, and the cross sections away from the peak, aren't checked.", "On 240 measured photoelectron bands up to 20 eV, of 50 small closed-shell molecules with no metal (matched in order), G₀W₀ is off by a mean of 0.24 eV (1.6%) and at most 1.0 eV, which passes the limit of 3% that was set beforehand. On 58 measured first bands of closed shells, many with heavy atoms, G₀W₀ is off by a mean of 0.15 eV (1.3%) and at most 0.5 eV, which passes the limit of 3% that was set beforehand. Radicals' aren't checked.", "On 16 measured polarisabilities (of hydrides, halides, three metallocenes and OsO4), ωB97M-V is off by a mean of 0.31 Å³ (3.6%), which passes the limit of 6% that was set beforehand, as do its trends. It had no case like this one, so this counts as unchecked."], "vertical_ionisation_energy_eV": {"ωB97M-V": 9.06, "PBE0-D3(BJ)": 9.23, "r²SCAN-D4": 9.14, "B2GP-PLYP-D3(BJ)": 9.16, "CCSD(T)": 9.17}, "Hartree–Fock_orbitals_[binding_eV,kinetic_eV,electrons]": [[10.5, 33.5, 1, "moved to the ionisation energy"], [12.8, 47.5, 2], [13.0, 40.9, 1], [13.2, 36.6, 1], [14.3, 34.8, 2], [14.9, 37.6, 2], [15.0, 27.8, 2], [15.2, 42.8, 1], [15.5, 43.4, 1], [16.7, 44.9, 2], [17.0, 40.2, 2], [17.7, 81.2, 3], [18.3, 69.3, 2], [18.3, 77.0, 2], [19.2, 74.1, 2], [19.5, 53.9, 2], [19.8, 78.9, 1], [21.1, 61.8, 1], [21.5, 57.6, 1], [22.5, 43.9, 2], [25.8, 35.3, 2], [28.9, 39.7, 2], [37.4, 68.7, 2], [43.5, 102.5, 4], [306.3, 436.0, 6], [559.8, 794.4, 2], [715.6, 1013.4, 4]], "BEB_cross_section_Å²": {"10 eV": 0.0765, "12 eV": 0.243, "15 eV": 0.748, "20 eV": 2.86, "30 eV": 7.07, "50 eV": 11.2, "70 eV": 12.6, "100 eV": 12.8, "200 eV": 10.8, "500 eV": 6.68, "1000 eV": 4.14}, "its_peak": {"eV": 90, "Å²": 12.8}, "BEB_rate_coefficient_for_Maxwellian_electrons_m³_per_s": {"kT = 2 eV": {"value": 1.6e-16, "with_the_methods'_highest_and_lowest_ionisation_energies": [1.5e-16, 1.6e-16]}, "kT = 3 eV": {"value": 1.4e-15, "with_the_methods'_highest_and_lowest_ionisation_energies": [1.3e-15, 1.4e-15]}, "kT = 5 eV": {"value": 1.1e-14, "with_the_methods'_highest_and_lowest_ionisation_energies": [1.1e-14, 1.1e-14]}, "kT = 10 eV": {"value": 6.9e-14, "with_the_methods'_highest_and_lowest_ionisation_energies": [6.8e-14, 6.9e-14]}}, "on_G₀W₀'s_levels": {"G₀W₀_levels_[binding_eV,kinetic_eV,electrons,make-up]": [[9.5, 37.7, 1, "35% Si 3s, 29% Si 3p"], [11.7, 53.8, 2, "50% O 2p, 33% C 2p"], [12.1, 45.5, 1, "33% O 2p, 32% C 2p"], [12.3, 41.5, 1, "36% C 2p, 32% H 1s"], [13.4, 34.8, 2, "52% C 2p, 33% H 1s"], [13.9, 45.5, 2, "40% C 2p, 30% O 2p"], [14.2, 41.9, 2, "36% C 2p, 26% H 1s"], [14.3, 28.2, 2, "59% C 2p, 36% H 1s"], [15.4, 79.2, 3, "84% F 2p"], [15.6, 71.9, 1, "72% F 2p"], [15.7, 59.5, 2, "50% F 2p, 29% C 2p"], [16.2, 43.5, 1, "47% C 2p, 22% F 2p"], [16.3, 52.6, 2, "41% F 2p, 30% C 2p"], [16.3, 69.0, 2, "72% F 2p"], [16.8, 63.7, 1, "65% F 2p"], [17.6, 76.7, 2, "83% F 2p"], [17.8, 54.0, 2, "39% F 2p, 24% C 2p"], [19.2, 52.6, 2, "40% F 2p"], [20.4, 43.2, 1, "24% C 2s, 23% O 2p"], [20.4, 44.1, 1, "24% O 2p, 23% C 2s"], [23.0, 36.1, 2, "48% C 2s, 32% H 1s"], [25.3, 41.3, 2, "54% C 2s, 20% H 1s"], [31.7, 68.9, 2, "64% O 2s"], [37.3, 103.6, 3, "87% F 2s"], [37.8, 99.7, 1, "84% F 2s"], [280.3, 435.5, 6, "99% C 1s", "DFT's"], [523.4, 793.8, 2, "100% O 1s", "DFT's"], [673.8, 1012.9, 4, "100% F 1s", "DFT's"]], "BEB_cross_section_Å²": {"10 eV": 0.0328, "12 eV": 0.194, "15 eV": 1.01, "20 eV": 3.73, "30 eV": 8.5, "50 eV": 13.0, "70 eV": 14.3, "100 eV": 14.5, "200 eV": 12.1, "500 eV": 7.45, "1000 eV": 4.6}, "its_peak": {"eV": 87, "Å²": 14.6}, "BEB_rate_coefficient_for_Maxwellian_electrons_m³_per_s": {"kT = 2 eV": 1.7e-16, "kT = 3 eV": 1.7e-15, "kT = 5 eV": 1.3e-14, "kT = 10 eV": 8.2e-14}, "agreement": "Its first level, at 9.50 eV, is 5% above ωB97M-V's vertical ionisation energy. Its peak is 13% above that on Hartree–Fock's levels, and its rate at kT = 3 eV is 20% above theirs."}, "in_ωB97M-V": {"dipole_moment_D": 2.72, "mean_polarisability_Å³": 10.3}, "atoms_in_ωB97X-D3(BJ)_Å": "Si 0.000 0.000 0.000; F 0.577 0.192 -1.483; F -0.789 1.331 0.378; C -1.338 -3.562 0.435; C -0.839 -2.517 -0.549; C -1.537 -2.577 -1.899; O -1.072 -1.215 0.032; H -2.416 -3.427 0.614; H -1.172 -4.575 0.037; H -0.812 -3.473 1.397; H 0.248 -2.651 -0.698; H -2.620 -2.420 -1.772; H -1.148 -1.799 -2.573; H -1.377 -3.559 -2.371", "run_times": ["ωB97X-D3(BJ) relaxations of a neutral species, with its vibrations, and its single points in four functionals and with spin–orbit coupling, and its ions at that structure, its Hartree–Fock orbitals and its dipole in small fields, in PySCF (14 atoms): 677 s on 8 vCPUs (AMD EPYC).", "ωB97X-D3(BJ) single points of a neutral and its cation, with the neutral's Hartree–Fock orbitals and G0W0 levels, in PySCF (14 atoms): 97 s on 4 vCPUs (AMD EPYC)."]}